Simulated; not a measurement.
{"formula": "HoCoC", "space_group": "P4_2/mmc", "property": "phonon-limited electrical resistivity", "method": {"name": "An attempt at harmonic phonons and their coupling to each spin's electrons by linear response in PBEsol, without spin–orbit coupling", "program": "our DFT code", "known_error": "It leaves out magnons and disorder of the spins, and in our tests it gave 0.24 to 0.79 times the measured resistivities of seven magnets that are ordered at 300 K, and Fe's current a polarisation of 21%, against 77% measured in a film (arXiv:2412.20531), but no crystal in those tests has 4f moments."}, "notes": ["It's in PBEsol since we don't run r²SCAN's linear response on magnets.", "The remaining notes are on the crystal's structure and ground state.", "Ho is calculated as trivalent, with its 4f electrons held in the core, so their moment and levels are left out. Its PAW file is pslibrary's, regenerated with an added f projector that was set by agreement with VASP.", "r²SCAN can give a metal moments that are too large, or that the real one lacks, and can choose the wrong order."], "caution": "Some of these results are doubtful; see the notes after them.", "values": {"resistivity_300K_microohm_cm": null}, "structure": {"cell": {"a": 3.619, "c": 6.843}, "sites": [["Ho", "2e", 0, 0, 0.25], ["Co", "2b", 0.5, 0.5, 0], ["C", "2c", 0, 0.5, 0]], "relaxed_in": "r²SCAN", "starting_structure": "a calculated one from the Materials Project"}, "ground_state": {"method": "r²SCAN", "program": "our DFT code", "energy_above_hull_meV_per_atom": 0, "magnetic_order_without_4f_moments": "antiferromagnetic"}, "notes_on_the_results": {"notes": ["No value is given. PBEsol loses or turns 77% of its moments, so the response would be of another state than the ground state's. Either state may be the real one.", "Its phonons are real at the calculated wavevectors but come out imaginary between them, which can be a sign of a nearly unstable crystal, or only of interpolating a magnet's phonons. One such is 4.9i meV, at q = (0, 0, 0.33) in the reciprocal axes of the cell that is given, as folded into the magnetic cell's zone, which may be a real instability or the interpolation's fault. No larger mesh was tried, by our limits on a calculation's memory and time.", "The run wasn't on the structure given, but on the one to which it relaxes again in PBEsol."]}, "run_times": {"this_property": ["Our DFT code, PBEsol single point (24 atoms, 32 k-points, spin-polarised): 25 s on 4 vCPUs (Intel Xeon).", "Our DFT code, PBEsol single point (24 atoms, 245 k-points, spin-polarised): 20 s on 16 vCPUs (Intel Xeon).", "Our DFT code, PBEsol relaxation (24 atoms, 5×5×5 k-mesh, spin-polarised, 9 steps): 2.1 min on 16 vCPUs (Intel Xeon).", "Our DFT code, PBEsol DFPT electron–phonon coupling with its ground state and Boltzmann resistivity, stopped early after an imaginary phonon (24 atoms, 72 k-points, 9-point q-mesh, spin-polarised): 3.7 h on 60 vCPUs (Intel Xeon).", "Together these used 222 vCPU-hours."]}}